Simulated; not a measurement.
{"formula": "MgSn(CO3)2", "space_group": "R-3", "property": "effective masses", "method": {"name": "r²SCAN without spin–orbit coupling or phonons, as the bare bands' conductivity masses, averaged over each edge's carriers at 300 K", "program": "The DFT code and BoltzTraP2 26.3.1", "known_error": "We have no test on bands as narrow as its holes', whose masses depend strongly on the functional, and whose real carriers often hop as small polarons, while in our tests the electrons' masses of 12 semiconductors were 8% off HSE06's."}, "notes": ["A carrier's mass is the harmonic mean over directions.", "The distance to the next band is the least at one k-point, among the states within 0.1 eV of the edge.", "Spin–orbit coupling on its heavy atoms can change the masses markedly.", "Coordinates of k are in the reciprocal axes of the conventional cell.", "The remaining notes are on the crystal's structure and ground state.", "The gap in r²SCAN is typically 20 to 30% too narrow, by our tests."], "structure": {"cell": {"a": 4.903, "c": 16.439}, "sites": [["Mg", "3a", 0, 0, 0], ["Sn", "3b", 0, 0, 0.5], ["C", "6c", 0, 0, 0.2607], ["O", "18f", 0.0484, 0.4358, 0.4074]], "relaxed_in": "r²SCAN", "starting_structure": "a calculated one, made by putting other elements into a structure from the Materials Project or the Crystallography Open Database and relaxing it with the learned potential PET-OMat"}, "values": {"electron_mass_mₑ": 1.5, "electron_masses_by_direction_mₑ": {"in the ab plane": 1.1, "along c": 6.3}, "electron_density_of_states_mass_mₑ": 4.2, "effective_density_of_conduction_states_at_300_K_per_cm3": 2.2e+20, "conduction_bottom_at": "zone-boundary point k = (0.5, 0, 0.5)", "distance_to_the_next_conduction_band_eV": 0.74, "hole_mass_mₑ": 3.1, "hole_masses_by_direction_mₑ": {"in the ab plane": 2.8, "along c": 3.9}, "hole_density_of_states_mass_mₑ": 9.1, "effective_density_of_valence_states_at_300_K_per_cm3": 6.8e+20, "valence_top_at": "near k = (0.24, 0.2, 1.15)", "distance_to_the_next_valence_band_eV": 1.1}, "ground_state": {"method": "r²SCAN", "program": "dft", "energy_above_hull_meV_per_atom": 101, "magnetic_order": "none"}, "run_times": {"this_property": ["r²SCAN single point with band energies, 2 runs (10 atoms, 81 k-points): 5 s (bands at 1 k-point) and 10 s (bands at 114 k-points) on 4 vCPUs (AMD EPYC).", "r²SCAN single point with band energies, 4 runs (10 atoms, 81 k-points): from 7 s (bands at 263 k-points) to 9 s (bands at 320 k-points) on 16 vCPUs, summing to 32 s.", "BoltzTraP2, band interpolation and Boltzmann transport (10 atoms, 2 bands, 621 irreducible k-points): 10 s on 4 vCPUs (AMD EPYC).", "Together these used 10 vCPU-minutes."]}}